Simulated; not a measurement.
{"formula": "C14H8S2", "space_group": "P2_1/c", "property": "band gap", "method": {"name": "HSE06, without phonons or spin–orbit coupling, but for the values that name the coupling", "program": "dft", "known_error": ""}, "notes": ["Coordinates of k are in the reciprocal axes of the conventional cell."], "structure": {"cell": {"a": 11.681, "b": 5.837, "c": 7.829, "beta": 105.75}, "sites": [["C", "4e", 0.0254, 0.0958, 0.4734], ["C", "4e", 0.152, 0.0905, 0.5186], ["C", "4e", 0.1943, 0.6153, 0.1106], ["C", "4e", 0.234, 0.2464, 0.4839], ["C", "4e", 0.3154, 0.6642, 0.1686], ["C", "4e", 0.3542, 0.1961, 0.54], ["C", "4e", 0.3947, 0.5073, 0.132], ["H", "4e", 0.2032, 0.0958, 0.9134], ["H", "4e", 0.3459, 0.6784, 0.7401], ["H", "4e", 0.4177, 0.1844, 0.0114], ["H", "4e", 0.4892, 0.5444, 0.1742], ["S", "4e", 0.0802, 0.7098, 0.639]], "relaxed_in": "r²SCAN+rVV10", "starting_structure": "a measured one from the Crystallography Open Database"}, "values": {"band_gap_eV": 3.37, "gap_type": "direct", "valence_top_at": "Γ", "conduction_bottom_at": "Γ", "least_direct_gap_eV": 3.37, "band_gap_with_spin_orbit_eV": 3.37}, "measured": ["Measured: optical gap 3.25 eV (powder, absorption edge in diffuse reflectance)."], "ground_state": {"method": "r²SCAN+rVV10", "program": "dft", "energy_above_hull_meV_per_atom": 160, "band_gap_eV": 2.78, "magnetic_order": "none"}, "notes_on_the_results": {"notes": ["The valence bands are as high at the zone-boundary point k = (0.5, 0, 0), to within 0.01 eV.", "Spin–orbit coupling doesn't change the gap in r²SCAN on this structure, and so is taken not to change HSE06's."]}, "run_times": {"this_property": ["HSE06 single point with band energies (48 atoms, 18 k-points, bands at 6 k-points): 24 s on 16 vCPUs (AMD EPYC).", "r²SCAN single point (48 atoms, 18 k-points): 13 s on 4 vCPUs (AMD EPYC).", "r²SCAN single point (48 atoms, 80 k-points): 15 s on 16 vCPUs (AMD EPYC).", "r²SCAN single point with band energies, 2 runs (48 atoms, 18 k-points): 7 s (bands at 11 k-points) and 14 s (bands at 72 k-points) on 16 vCPUs (AMD EPYC).", "r²SCAN+SOC single point with band energies (48 atoms, 18 k-points, with a search for the band edges over many further k-points): 26 s on 16 vCPUs (AMD EPYC).", "Together these used 24 vCPU-minutes.", "Of these, the runs added for a study of the band edges with spin–orbit coupling (methods run: r²SCAN, r²SCAN+SOC) used 17 vCPU-minutes.", "A calculation may also rest on runs that weren't added for it."]}}